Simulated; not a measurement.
{"formula": "La2NiAg", "space_group": "P4/mmm", "property": "relaxed structure and formation energy", "method": {"name": "r²SCAN", "program": "dft", "known_error": "On alloys and other crystals with few anions or none in our tests, it missed measured formation enthalpies by 0.05 eV per atom and volumes by 1.5% on average. Its competing phases and elements may have used any of our builds. Put on one zero, their energies agreed within 0.13 meV per atom in nine of ten, but about one magnetic run in fifty ended in another state."}, "notes": ["A learned potential took the relaxation's first steps, and DFT finished it. No distortion of lower symmetry was looked for, except any that an order of spins or orbitals brings, so the crystal may be unstable against one.", "The hull is built from a list of measured and predicted phases of these elements, in the same method. Most of those were relaxed by a learned potential and then loosely by DFT, which in a few left the potential's cell as it was.", "In our tests the cohesive energies of 22 transition metals missed by 0.4 eV per atom on average, and a compound carries its elements' errors in proportion.", "The states at the Fermi level are averaged over about 0.1 eV.", "The formation energy is relative to double hcp La, ferromagnetic fcc Ni and fcc Ag."], "caution": "Some of these results are doubtful; see the notes after them.", "structure": {"cell": {"a": 3.621, "c": 7.552}, "sites": [["La", "2g", 0, 0, 0.2218], ["Ni", "1c", 0.5, 0.5, 0], ["Ag", "1d", 0.5, 0.5, 0.5]], "relaxed_in": "r²SCAN", "before_relaxation": {"source": "a calculated one from the Alexandria database", "space_group": "P4/mmm", "cell": {"a": 3.655, "c": 7.509}, "sites": [["La", "2g", 0, 0, 0.2226], ["Ni", "1c", 0.5, 0.5, 0], ["Ag", "1d", 0.5, 0.5, 0.5]]}}, "values": {"formation_energy_eV_per_atom": -0.218, "energy_above_hull_meV_per_atom": 53, "cohesive_energy_eV_per_atom": 4.06, "band_gap_eV": 0.0, "states_at_fermi_level_per_eV_per_atom": 1.11, "unenhanced_sommerfeld_coefficient_mJ_per_K2_per_mol_of_atoms": 2.61, "density_g_per_cm3": 7.45, "volume_Å3_per_atom": 24.75, "magnetic_order": "none", "dimensions_of_bonding": 3, "is_polar": false, "nearest_neighbours_Å": {"La–Ni": 3.06, "La–Ag": 3.31}, "neighbours": {"La": "4 Ni at 3.06 Å, 4 Ag at 3.31 Å and 5 La (1 at 3.35 and 4 at 3.62 Å)", "Ni": "8 La at 3.06 Å [cube]", "Ag": "8 La at 3.31 Å and 4 Ag at 3.62 Å"}, "shortest_distances_of_other_pairs_Å": {"Ni–Ni": 3.62, "Ni–Ag": 3.78}, "lowest_mixture_of_other_formulas": [{"formula": "La4Ni2Ag3", "space_group": "P2/m", "share_of_atoms": 0.703, "formation_energy_eV_per_atom": -0.289, "structure_is_by_analogy": true}, {"formula": "La12Ni6Ag", "space_group": "Im-3", "share_of_atoms": 0.297, "formation_energy_eV_per_atom": -0.23, "structure_is_from": "Alexandria"}], "energy_above_that_mixture_meV_per_atom": 53}, "notes_on_the_results": {"notes": ["Another structure of this formula, one built by analogy with a form of La₂CoAg, in space group P2_1/m, lies 49 meV per atom below the crystal. That structure has a formation energy of −0.267 eV per atom and 25.9 Å³ per atom, and is listed with 8 atoms in its primitive cell. On its own mesh of k-points, that structure's gap is zero in r²SCAN.", "No lower state came from starting with parallel or opposed spins."]}, "run_times": {"relaxation_and_ground_state": ["The learned potential PET-OMat, first guess at the structure, which DFT may not use (4 atoms): 6 s on 4 vCPUs (AMD EPYC).", "r²SCAN single point, 17 runs: from 10 s (4 atoms, 300 k-points, light settings) to 62 s (8 atoms, 192 k-points, spin-polarised, light settings) on 4 vCPUs (Intel Xeon), summing to 8.0 min.", "r²SCAN relaxation (4 atoms, 384 k-points, 5 steps): 25 s on 4 vCPUs (Intel Xeon).", "r²SCAN relaxation (4 atoms, 2,028 k-points, 5 steps): 12 s on 16 vCPUs (AMD EPYC).", "r²SCAN single point with band energies (4 atoms, 432 k-points, bands at 205 k-points): 25 s on 4 vCPUs (Intel Xeon).", "Together these used 39 vCPU-minutes."]}}